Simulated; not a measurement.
{"material": "amorphous Ge₃₃Si₈S₃₀Se₂₉", "nominal_atomic_percent": {"Ge": 33.0, "S": 30.0, "Se": 29.0, "Si": 8.0}, "how_its_cells_were_made": "A learned potential (a NEP) cooled 6 melts of about 100 atoms (starting temperature 1200 K) at 0.7 K/ps, under 0.3 GPa, and another, PET-MAD, annealed them. VASP, in r²SCAN+rVV10 without spin, then relaxed each glass's atoms and volume at 0 K. The melts were cooled under a load, which was chosen to bring six trial glasses near their measured densities. So fast a quench leaves more disorder than a real glass has, and the composition may really crystallise or unmix.", "cell": "Number 6 of 6. One cell's values scatter about the glass's.", "atoms_in_the_cell": {"Ge": 33, "S": 30, "Se": 29, "Si": 8}, "structure": {"method": "A learned potential's quench, last relaxed in r²SCAN+rVV10 by our DFT code.", "cubic_cell_side_angstrom": 13.942, "positions_angstrom": {"Ge": [[6.72, 12.22, 12.0], [12.8, 1.54, 7.94], [5.04, 13.74, 0.48], [9.7, 5.63, 11.43], [0.13, 11.9, 3.33], [2.63, 0.64, 5.37], [1.46, 3.58, 3.65], [3.97, 8.86, 2.6], [13.08, 5.5, 0.31], [0.51, 13.34, 0.17], [2.73, 2.43, 0.56], [3.6, 3.42, 11.15], [8.95, 2.27, 3.41], [6.55, 11.66, 8.65], [3.55, 5.9, 0.99], [11.54, 11.35, 0.24], [1.13, 3.14, 11.38], [3.91, 10.75, 11.45], [11.48, 1.87, 11.33], [13.19, 0.32, 12.22], [13.65, 9.87, 0.23], [1.2, 6.77, 4.24], [9.12, 8.57, 9.24], [9.25, 3.06, 6.41], [7.66, 0.27, 6.24], [0.93, 7.68, 13.75], [6.25, 7.73, 2.13], [3.1, 8.18, 10.87], [10.15, 4.63, 8.07], [12.69, 4.0, 10.71], [11.84, 8.4, 2.93], [10.96, 1.3, 6.08], [2.65, 11.24, 3.45]], "S": [[13.82, 9.53, 2.69], [8.73, 4.18, 4.57], [5.15, 4.96, 7.49], [11.13, 9.9, 6.58], [2.44, 0.26, 1.04], [2.15, 4.24, 8.5], [8.2, 2.56, 1.33], [1.44, 11.33, 13.88], [11.07, 0.87, 9.38], [9.67, 6.92, 7.54], [6.06, 12.76, 6.76], [12.73, 12.99, 1.68], [13.0, 12.4, 5.29], [4.74, 13.28, 12.11], [3.43, 6.67, 3.28], [4.86, 11.43, 1.12], [7.49, 2.16, 7.47], [7.49, 11.29, 3.41], [4.09, 2.28, 5.89], [1.68, 4.81, 5.43], [0.98, 7.74, 11.42], [10.52, 10.14, 3.37], [7.87, 7.7, 3.84], [11.92, 6.04, 11.3], [13.14, 7.74, 7.94], [3.38, 3.35, 2.48], [9.52, 1.73, 12.37], [11.72, 3.23, 0.65], [0.84, 3.22, 13.65], [8.92, 5.09, 13.41]], "Se": [[6.21, 9.94, 11.89], [6.03, 5.69, 1.04], [4.66, 2.82, 13.21], [11.65, 6.73, 4.67], [10.98, 9.69, 10.17], [8.26, 7.5, 11.15], [2.99, 7.87, 8.36], [11.16, 1.46, 3.7], [3.98, 13.24, 4.02], [7.93, 9.24, 0.75], [13.86, 11.34, 8.69], [13.81, 5.08, 2.72], [7.9, 12.91, 0.07], [1.02, 0.83, 10.68], [3.33, 8.44, 0.2], [7.98, 12.88, 10.12], [9.75, 13.21, 6.54], [0.64, 1.44, 4.26], [4.42, 5.68, 10.94], [1.87, 13.65, 7.38], [1.99, 10.25, 5.67], [4.51, 1.89, 9.54], [12.54, 4.2, 8.26], [12.07, 12.23, 11.87], [11.27, 7.25, 1.01], [8.96, 3.96, 9.94], [4.27, 11.34, 9.1], [7.16, 0.82, 3.98], [7.56, 9.59, 7.81]], "Si": [[8.55, 9.48, 2.99], [3.64, 5.8, 8.74], [9.78, 3.18, 0.01], [3.92, 3.22, 7.78], [11.5, 7.83, 6.61], [6.92, 11.27, 1.35], [12.35, 9.71, 8.33], [0.7, 11.84, 6.56]]}}, "density": {"method": "The volume that VASP's r²SCAN+rVV10 gave after the learned potential's quench.", "known_error": "It was about 4% under the measured density in 32 chalcogenide glasses and films.", "g_per_cm3": 3.6}, "thermal_conductivity": {"method": "Calculated by the harmonic theory of Allen and Feldman, in r²SCAN+rVV10 without spin, by our plane-wave PAW DFT code. That relaxed the cell's atoms again at its volume, to 0.003 eV/Å, and found its force constants by perturbation theory, at 300 eV and Γ. They were interpolated to 4×4×4 wavevectors, with the long-ranged forces of the Born charges. A mode's diffusivity sums its couplings to the others by the heat flux, and we gave that sum's delta function a Gaussian's standard deviation of 0.54 meV, which is four spacings of the lower half of the modes. The modes have Bose–Einstein statistics, and the structure is frozen at every temperature. Anharmonicity, the long free paths of sound waves, any electrons' heat and a film's interfaces are left out.", "known_error": "It usually reads low, and it failed its check on changes. For about 35 chalcogenide glasses and films at room temperature, it gave a median of about 0.75 of the measured value, and 0.6 to 1.15 for eight in ten. Most bulk selenides read about 0.7, as did Ge₂Sb₂Te₅, the best-measured film, while one laboratory's films and two Te-rich glasses mostly read high. It followed the changes among bulk Ge–Ga–Se glasses, but among like tellurides it did worse than assuming none. Other temperatures are unchecked, and many such glasses soften or crystallise below 600 K.", "at_300_k_w_per_m_k": 0.169, "along_x_y_and_z_at_300_k_w_per_m_k": [0.126, 0.184, 0.197], "by_temperature_w_per_m_k": {"100 K": 0.144, "150 K": 0.157, "200 K": 0.163, "250 K": 0.167, "300 K": 0.169, "400 K": 0.171, "500 K": 0.172, "600 K": 0.173}}, "dielectric_response": {"method": "Perturbation theory in r²SCAN+rVV10 by our DFT code, on one shifted k-point, with the ions' part from the harmonic modes at Γ. One soft mode can dominate that part in a cell.", "known_error": "These weren't checked against measurements, and defect levels in a quenched cell's gap can inflate them. In 99 chalcogenide cells the electronic constant was a median 6% above that of a method in VASP, and the static one 9%.", "electronic_dielectric_constant": 6.97, "static_dielectric_constant": 11.4, "mean_born_charges_e": {"Ge": 2.1, "S": -1.68, "Se": -1.35, "Si": 2.53}}, "run_times": ["r²SCAN+rVV10 relaxation, perturbation theory with a field and Allen–Feldman sums in our DFT code (100 atoms): 714 s on 16 vCPUs (AMD EPYC)."]}